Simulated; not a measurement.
{"formula": "La3YIr8", "space_group": "R3m", "property": "plasma frequency and Fermi velocity", "method": {"name": "r²SCAN", "program": "The DFT code and BoltzTraP2 26.3.1", "known_error": "In our tests on 28 metals, its plasma frequencies missed the measured ones by 13% in the median and were mostly too high, most of all in the magnets Fe and FeSn, at 1.7 and 2.6 times the measured."}, "notes": ["BoltzTraP2 interpolated the bands from 290 irreducible k-points. The sums over the Fermi surface are at 300 K, without spin–orbit coupling. The plasma frequency is Drude's, unscreened. All electrons are taken to have one mean free path λ, which isn't calculated. Correlations that make electrons heavier are left out."], "caution": "The crystal's structure or ground state is in some doubt; see the notes after the results.", "values": {"plasma_frequency_eV": 2.38, "rms_fermi_velocity_1e5_m_per_s": 3.52, "resistivity_times_mean_free_path_1e-16_ohm_m2": 31.7, "lowest_plasma_frequency_eV": 2.35, "highest_plasma_frequency_eV": 2.4, "resistivity_times_mean_free_path_along_best_axis_1e-16_ohm_m2": 31.4, "resistivity_times_mean_free_path_along_worst_axis_1e-16_ohm_m2": 32.5}, "structure": {"cell": {"a": 5.419, "c": 26.556}, "sites": [["La", "3a", 0, 0, 0], ["La", "3a", 0, 0, 0.125], ["La", "3a", 0, 0, 0.4999], ["Y", "3a", 0, 0, 0.625], ["Ir", "3a", 0, 0, 0.3122], ["Ir", "3a", 0, 0, 0.8124], ["Ir", "9b", 0.1663, 0.8337, 0.8971], ["Ir", "9b", 0.1673, 0.8327, 0.3945]], "relaxed_in": "r²SCAN", "starting_structure": "a calculated one from the Alexandria database"}, "ground_state": {"method": "r²SCAN", "program": "dft", "energy_above_hull_meV_per_atom": 15, "magnetic_order": "none"}, "notes_on_the_results": {"notes": ["The plasma frequency is 2.40 eV in the ab plane and 2.35 along c, with a root mean square of 2.38. On their own k-mesh, these sums have 0.33 states per eV and atom at the Fermi level.", "The resistivity times λ is 31.4 × 10⁻¹⁶ Ω m² in the ab plane and 32.5 along c, with a harmonic mean of 31.7.", "The remaining notes are on the crystal's structure and ground state.", "Spin–orbit coupling takes the ground state's density of states at the Fermi level from 0.35 to 0.59 per eV per atom. So large a change may come from a sharp peak, and is then unreliable."]}, "run_times": {"this_property": ["r²SCAN single point with band energies, 5 runs (12 atoms, 242 k-points): from 16 s (bands at 48 k-points) to 54 s (bands at 320 k-points) on 16 vCPUs (AMD EPYC), summing to 2.5 min.", "BoltzTraP2, band interpolation and Boltzmann transport, 3 runs (12 atoms, 8 bands): from 2 s (48 irreducible k-points) to 4 s (290 irreducible k-points) on 4 vCPUs (AMD EPYC), summing to 9 s.", "Together these used 41 vCPU-minutes."]}}